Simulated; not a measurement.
{"formula": "MoAs", "space_group": "Pnma", "property": "surface energy and work function", "of": {"face": "(1 0 1)", "termination": "As, with As at 0.61 Å and Mo at 0.81 Å beneath it as cut"}, "method": {"name": "r²SCAN on a slab", "program": "dft", "known_error": "In our r²SCAN tests, work functions were 0.2 eV too low on average and up to 0.7 (37 faces of 16 crystals), and five elements' mean surface energies within 21% of measurement; compounds' are untested."}, "notes": ["The surface stress is rough: in our test on one face of a metal, it went from 0.8 to 1.9 N/m with the mesh and the thickness.", "The cut breaks 20.2 Mo–As (2.62 to 2.69 Å) and 6.7 Mo–Mo (3.14 Å) bonds per nm², besides 13.5 As–As (2.98 Å) contacts, for the two new faces together.", "The slab is bare and stoichiometric. A learned potential (PET-OMat) chose its cut and starting positions, from which r²SCAN relaxed it. A reconstruction may have been missed, and no other thickness was tried.", "The remaining notes are on the crystal's structure and ground state.", "A real form can lie above another if it is made at high pressure or temperature. DFT can also misrank two forms, as r²SCAN puts rutile above anatase, and hcp Co above bcc."], "caution": "The crystal's structure or ground state is in some doubt; see the notes after the results.", "values": {"surface_energy_J_per_m2": 1.13, "work_function_eV": 4.68, "tensile_surface_stress_averaged_over_directions_N_per_m": 2.1, "outer_atoms_move_out_from_slab_middle_A": {"As": -0.01}}, "structure": {"cell": {"a": 6.038, "b": 3.382, "c": 6.373}, "sites": [["Mo", "4c", 0.0143, 0.25, 0.1823], ["As", "4c", 0.189, 0.25, 0.5698]], "relaxed_in": "r²SCAN", "starting_structure": "a calculated one from the Materials Project", "slab": {"atoms": 24, "thickness_A": 13.1, "surface_cell": {"a": 3.38, "b": 8.78, "gamma": 90.0}}}, "ground_state": {"method": "r²SCAN", "program": "dft", "energy_above_hull_meV_per_atom": 44, "magnetic_order": "none"}, "notes_on_the_results": {"notes": ["The remaining notes are on the crystal's structure and ground state.", "Another structure of this formula, one built by analogy with a form of MoP, in space group P-6m2, lies 6 meV per atom below the crystal."]}, "run_times": {"this_property": ["The learned potential PET-OMat, first guess at the structure, which DFT may not use (8 atoms): 8 s on 4 vCPUs (AMD EPYC).", "The learned potential PET-OMat, screening and relaxations of candidate slabs, 3 runs (at most 112 atoms): from 46 s (1 face) to 1.7 min (13 faces) on 16 vCPUs (Intel Xeon), summing to 3.4 min.", "r²SCAN relaxation in a fixed cell (24 atoms, 55 k-points, cell with vacuum, 6 steps): 9.6 min on 4 vCPUs (AMD EPYC 7R43).", "r²SCAN single point (24 atoms, 112 k-points, cell with vacuum): 35 s on 16 vCPUs (AMD EPYC).", "r²SCAN single point (8 atoms, 1,680 k-points): 51 s on 4 vCPUs (Intel Xeon 6975P-C).", "r²SCAN relaxation in a fixed cell, 2 runs (66 k-points, cell with vacuum): 18 s (16 atoms, 5 steps) and 55 s (24 atoms, 7 steps) on 16 vCPUs (AMD EPYC).", "r²SCAN single point, 4 runs: from 11 s (8 atoms, 1,584 k-points) to 46 s (24 atoms, 144 k-points, cell with vacuum) on 16 vCPUs (AMD EPYC), summing to 86 s.", "Together these used 2.5 vCPU-hours.", "These runs were for 3 cuts of its faces together."]}}